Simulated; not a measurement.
{"formula": "KTiIO6", "space_group": "P312", "property": "electric field gradients and quadrupole couplings", "method": {"name": "r²SCAN", "program": "dft", "known_error": "In our tests on 74 crystals, 83 quadrupole couplings of various elements lay typically 10% from the measured ones, and within 25% four times in five, though small ones can be far off."}, "notes": ["The gradients are for atoms at rest. Vzz is the tensor's principal value of largest size. A coupling is the size of eQVzz/h, for the isotope's tabulated quadrupole moment Q (Stone, IAEA, INDC(NDS)-0833, 2021).", "Spin–orbit coupling is left out, which can move the gradients at and beside I. In our tests it moved some heavy elements' by next to nothing, and Bi's in Bi₂Se₃ by over half.", "The remaining notes are on the crystal's structure and ground state.", "The gap in r²SCAN is typically 20 to 30% too narrow, by our tests."], "structure": {"cell": {"a": 5.17, "c": 5.934}, "sites": [["K", "1a", 0, 0, 0], ["Ti", "1d", "1/3", "2/3", 0.5], ["I", "1f", "2/3", "1/3", 0.5], ["O", "6l", 0.3924, 0.0124, 0.6803]], "relaxed_in": "r²SCAN", "starting_structure": "a calculated one, made by putting other elements into a structure from the Materials Project or the Crystallography Open Database and relaxing it with the learned potential PET-OMat"}, "values": {"sites": {"K": {"Vzz_1e21_V_per_m2": -1.92, "asymmetry": 0.0, "isotope": "39K", "quadrupole_coupling_size_MHz": 2.8, "highest_NQR_line_MHz": 1.4}, "Ti": {"Vzz_1e21_V_per_m2": 2.13, "asymmetry": 0.0, "isotope": "49Ti", "quadrupole_coupling_size_MHz": 12.7, "highest_NQR_line_MHz": 2.73}, "I": {"Vzz_1e21_V_per_m2": 0.46, "asymmetry": 0.0, "Vzz_axis": "along c", "isotope": "127I", "quadrupole_coupling_size_MHz": 7.57, "highest_NQR_line_MHz": 2.27}, "O": {"Vzz_1e21_V_per_m2": 12.6, "asymmetry": 0.12, "isotope": "17O", "quadrupole_coupling_size_MHz": 7.8, "highest_NQR_line_MHz": 2.33}}}, "ground_state": {"method": "r²SCAN", "program": "dft", "energy_above_hull_meV_per_atom": 12, "magnetic_order": "none"}, "notes_on_the_results": {"notes": ["By Löwdin's projections, I's p orbital along the axis of Vzz holds 0.81 electrons, and the two across it 0.82 each on average. These counts move charge from anions to cations, so they compare only between sites with like neighbours, and to about 0.03 electron. In our tests an imbalance of under 0.2 electron followed the gradient poorly."]}, "run_times": {"this_property": ["r²SCAN single point with electric field gradients (9 atoms, 7×7×7 k-mesh): 14 s on 4 vCPUs (Intel Xeon).", "r²SCAN single point (9 atoms, 7×7×7 k-mesh): 14 s on 4 vCPUs (Intel Xeon).", "Together these used 1.9 vCPU-minutes."]}}